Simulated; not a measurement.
{"formula": "Zr6Co5Cu", "space_group": "Immm", "property": "electric field gradients and quadrupole couplings", "method": {"name": "r²SCAN", "program": "dft", "known_error": "In our tests on 74 crystals, none a known magnet or with a U, 83 quadrupole couplings lay typically 10% from the measured ones, but small ones can be far off, and in four salts with nearly degenerate d orbitals Fe's Mössbauer splittings were mostly 1.6 to 3 times too large."}, "notes": ["The gradients are for atoms at rest. Vzz is the tensor's principal value of largest size. A coupling is the size of eQVzz/h, for the isotope's tabulated quadrupole moment Q (Stone, IAEA, INDC(NDS)-0833, 2021). A site's number counts its element's sites in the structure's order.", "The gradients are those of the magnetic state, whose order, uneven filling of the orbitals or slight distortion can give a site a gradient or an asymmetry that the structure's symmetry forbids. Where it makes a site's atoms differ, the largest is given. An NQR line leaves out the hyperfine field of that order, which would split it.", "The remaining notes are on the crystal's structure and ground state.", "r²SCAN puts the magnetic metals Cr, Fe and Co too low in energy beside many of their compounds, so one that has been made can seem unstable, most of all where that element is among its competing phases.", "r²SCAN can give a metal moments that are too large, or that the real one lacks, and can choose the wrong order."], "caution": "Some of these results are doubtful; see the notes after them.", "structure": {"cell": {"a": 4.554, "b": 6.435, "c": 13.659}, "sites": [["Zr", "4g", 0, 0.2477, 0], ["Zr", "8l", 0, 0.2509, 0.3324], ["Co", "2b", 0, 0.5, 0.5], ["Co", "4i", 0, 0, 0.1665], ["Co", "4j", 0.5, 0, 0.3337], ["Cu", "2c", 0.5, 0.5, 0]], "relaxed_in": "r²SCAN", "starting_structure": "a guess, made by putting other elements into a known structure and scaling its cell"}, "values": {"sites": {"Zr1": {"Vzz_1e21_V_per_m2": 1.28, "asymmetry": 0.59, "isotope": "91Zr", "quadrupole_coupling_size_MHz": 5.46, "highest_NQR_line_MHz": 1.55}, "Zr2": {"Vzz_1e21_V_per_m2": 0.76, "asymmetry": 0.64, "isotope": "91Zr", "quadrupole_coupling_size_MHz": 3.22, "highest_NQR_line_MHz": 0.905}, "Co1": {"Vzz_1e21_V_per_m2": null}, "Co2": {"Vzz_1e21_V_per_m2": -0.08, "asymmetry": 0.48, "isotope": "59Co", "quadrupole_coupling_size_MHz": 0.842, "highest_NQR_line_MHz": 0.176}, "Co3": {"Vzz_1e21_V_per_m2": 0.02}, "Cu": {"Vzz_1e21_V_per_m2": 0.28, "asymmetry": 0.57, "Vzz_axis": "along b", "isotope": "63Cu", "quadrupole_coupling_size_MHz": 1.5, "highest_NQR_line_MHz": 0.792}}}, "ground_state": {"method": "r²SCAN", "program": "dft", "energy_above_hull_meV_per_atom": 18, "magnetic_order": "ferromagnetic"}, "notes_on_the_results": {"notes": ["In 10²¹ V/m², Vzz comes out as −0.19 (asymmetry 0.46) at Co1. That isn't given as a value, since it changes much with the k-points.", "At Cu, a coarser mesh of k-points changes the gradient by 16%.", "By Löwdin's projections, Cu's d orbitals hold 9.64 electrons, and dxy + dx²−y² − (dxz + dyz)/2 − dz² is 0.00, with z along the axis of Vzz. These counts move charge from anions to cations, so they compare only between sites with like neighbours, and to about 0.03 electron. A positive imbalance makes Vzz more positive, but uneven p orbitals, which aren't counted, often outweigh it.", "At Zr1, Zr2, Co2 and Co3, a coarser mesh of k-points may change the gradient by up to a quarter, or by 0.04 × 10²¹ V/m² where it is small.", "At Co3 the asymmetry comes out as 0.02, and 59Co's coupling and highest NQR line as 0.215 and 0.046 MHz. Only Vzz is given as a value, and it shows only that the gradient is near zero, since in a metal so small a one may be mostly the k-mesh's noise."]}, "run_times": {"this_property": ["r²SCAN single point with electric field gradients, 2 runs (12 atoms, spin-polarised): 46 s (480 k-points) and 85 s (960 k-points) on 16 vCPUs (AMD EPYC).", "r²SCAN single point (12 atoms, 576 k-points, spin-polarised): 98 s on 16 vCPUs (Intel Xeon).", "Together these used 61 vCPU-minutes."]}}